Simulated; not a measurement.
{"material": "amorphous SiO₂/largely crystalline HfO₂ with an oxide layer of 75% Mg and 25% Pr", "family": "dipole layers between amorphous silica and largely crystalline hafnia", "design": {"dopant": "Mg", "codopant": "Pr", "share": 25}, "added_cations_1e14_per_cm2": {"Mg": 5.44, "Pr": 1.81}, "method": "Learned potentials made this structure. NEP89 quenched the two films, and PET-MAD relaxed them, and then, with every mass set to 25 u, melted the middle of the stack at 5000 K, held it at 3200 K for 4.5 ps, cooled it to 1400 K in 9 ps and then to 100 K, and relaxed it. r²SCAN in our DFT code at 500 eV (PAW, Γ point, dipole correction) then relaxed it for up to 12 steps, towards 0.12 eV/Å. Atoms tagged 0 stayed where the potentials put them, and those tagged 2 moved as one body. The undoped stacks' and crystalline oxides' values were calculated beforehand in our DFT code, with the same PAW files. A threshold shift is the vacuum step of a blank, which is the same stack with a layer of HfO₂, less this stack's. The learned potential is poor for open 4f shells, so it melted La in place of Pr, and only the DFT relaxation tells the two apart. There Pr is trivalent, with its 4f electrons held in the core, so their levels are left out of the gap.", "check_against_measurements": "This method missed its check: for six elements, differences between mean shifts were 0.32 V off, where 0.25 was allowed and predicting no change gives 0.44. That supports a large change's direction, and not its size. The other quantities are unchecked. No measured shift was compared for Pr.", "limits": "There is no silicon channel, gate metal or fixed charge, and the layer was put at the interface by hand. The potentials have no explicit long-range electrostatics. PET-MAD's energies favour large dipoles more than r²SCAN's do, so it probably exaggerates differences between layers. The slab's free faces can set its gap. The melt's height is fixed by an assumed volume for each oxide, which the added thickness mostly repeats.", "note": "This is one small glass. Its step scatters from glass to glass by 0.6 to 1.2 V, depending on the layer, so only the mean of many is a prediction. A state's shares are as our DFT code divides it among the atoms, and another division would give other shares.", "caution": "Some of these results are doubtful; see the notes after them.", "zero_of_the_shifts": "The blank only adds HfO₂ to HfO₂, which should shift nothing, yet its vacuum step lies 0.26 ± 0.05 V from that of the stack with no layer, for an unknown cause. So the zero of these shifts is unsure by about that much, and those from the blank were mostly more negative than the measured ones.", "threshold_shift_of_all_cells_V": {"mean": -0.412, "standard_error": 0.072, "cells": 128, "mean_from_the_stack_with_no_layer": -0.147}, "r2SCAN": {"vacuum_step_hafnia_less_silica_eV": -0.781, "slab_gap_eV": 4.199, "highest_filled_state_shares": {"O": 0.94, "Si": 0.0, "Hf": 0.05, "Mg": 0.0, "Pr": 0.0}, "lowest_empty_state_shares": {"O": 0.61, "Si": 0.17, "Hf": 0.14, "Mg": 0.04, "Pr": 0.05}, "threshold_shift_V": -0.915, "largest_force_left_eV_per_angstrom": 0.684, "dopants": {"Mg": {"effective_coordination_number": 4.01, "oxygen_bond_angstrom": 1.997, "share_of_its_oxygens_on_Si": 0.5, "share_of_its_oxygens_on_Hf": 0.55}, "Pr": {"effective_coordination_number": 5.53, "oxygen_bond_angstrom": 2.443, "share_of_its_oxygens_on_Si": 0.25, "share_of_its_oxygens_on_Hf": 0.83}}, "Si_O_Si_bridges": 42, "oxygens_on_one_Si": 12, "O_O_bonds": 0}, "structure_from_the_learned_potentials": {"cell_angstrom": [10.5, 10.5, 28.0], "elements": "O O O O O Si Si O O O O O O O Si O O Si O O O Si Si Si Si O O Si O O O Si O Si O O O O O O O Si O O O Si O Si O O Si Si O O Si O Si O O Si Si O O O Si O Si O O Si O Si O O O O Hf Hf O Hf Hf O O O O O O O O Hf O O Hf Hf O Hf O Hf Hf O O O Hf O Hf Hf O Hf O Hf O O O O Hf O Hf Hf O Hf O Hf O Hf O O O O O O O O O O O O O O O Hf Hf Hf O O O Mg O Mg O O Pr O O Mg O Mg O Mg Mg Pr O", "tags": "00010000110000011110000101110100111110010010011010111110110100111001111021121221221111122221212221111121122211212212122211121112221211222121211211111111111111111", "positions_angstrom": [[8.595, 2.858, 5.023], [7.49, 2.323, 7.333], [4.572, 2.184, 7.617], [3.495, 3.661, 14.38], [8.938, 7.068, 8.274], [7.246, 3.088, 5.924], [4.482, 1.883, 6.028], [7.182, 4.684, 6.206], [7.68, 3.331, 11.361], [3.229, 1.32, 9.368], [0.291, 10.341, 7.687], [3.583, 8.041, 5.571], [9.866, 8.601, 5.981], [5.073, 6.066, 6.135], [10.054, 2.414, 5.625], [10.003, 4.61, 11.342], [3.419, 7.494, 11.364], [4.173, 2.662, 9.173], [3.518, 4.206, 9.36], [5.875, 2.416, 5.344], [7.478, 7.368, 6.173], [3.532, 6.531, 6.175], [8.811, 2.454, 8.255], [4.344, 8.853, 11.518], [6.568, 6.095, 6.71], [8.582, 4.184, 8.726], [1.94, 10.012, 10.324], [4.834, 4.463, 13.878], [2.935, 6.519, 7.696], [2.754, 7.447, 13.945], [10.207, 0.818, 5.287], [3.209, 9.513, 6.159], [5.637, 5.333, 14.962], [8.743, 8.174, 15.482], [0.628, 9.403, 12.403], [1.764, 1.243, 12.778], [9.027, 1.196, 9.217], [2.65, 5.409, 5.361], [6.499, 6.269, 8.331], [5.346, 2.555, 10.352], [4.184, 0.282, 5.783], [2.167, 3.931, 5.902], [1.271, 5.728, 9.7], [8.343, 9.506, 7.8], [10.048, 2.59, 7.235], [8.035, 5.761, 8.866], [6.687, 1.079, 12.352], [9.527, 10.202, 8.697], [7.87, 5.926, 10.478], [0.786, 3.398, 5.199], [3.118, 6.566, 12.661], [1.93, 10.417, 11.938], [9.867, 9.374, 10.01], [4.461, 9.504, 10.025], [0.621, 5.76, 11.184], [2.064, 4.099, 7.537], [3.186, 10.184, 9.245], [4.362, 5.58, 12.765], [1.741, 9.798, 5.563], [8.387, 4.747, 11.588], [8.673, 8.107, 7.005], [3.147, 9.31, 7.761], [1.759, 5.57, 12.372], [5.762, 8.532, 12.206], [9.921, 8.714, 11.476], [3.262, 2.797, 5.498], [2.335, 5.307, 8.607], [10.434, 7.184, 11.356], [8.46, 8.739, 12.11], [6.281, 2.506, 11.751], [9.867, 7.522, 14.483], [0.245, 10.005, 6.097], [3.938, 2.716, 22.91], [2.48, 5.91, 18.815], [2.6, 2.92, 18.762], [1.496, 2.716, 22.971], [8.818, 0.917, 18.825], [2.646, 4.465, 22.545], [9.146, 7.965, 20.956], [1.101, 9.704, 17.491], [0.057, 6.214, 21.446], [9.187, 9.72, 22.907], [5.006, 6.247, 19.365], [1.518, 5.565, 15.695], [1.743, 9.667, 15.43], [2.55, 9.65, 18.985], [5.064, 4.361, 17.278], [9.186, 2.719, 22.909], [6.745, 2.717, 22.964], [2.645, 0.965, 22.544], [6.426, 0.967, 21.146], [7.417, 0.821, 17.2], [7.892, 4.466, 22.538], [3.928, 4.508, 18.905], [1.496, 9.713, 22.97], [0.059, 2.717, 21.441], [9.148, 0.973, 20.953], [0.994, 2.587, 17.628], [3.714, 0.984, 18.804], [7.474, 5.168, 17.977], [10.421, 4.308, 17.401], [7.019, 7.984, 17.671], [2.645, 7.964, 22.547], [4.747, 9.677, 15.738], [1.447, 4.197, 14.461], [5.307, 6.217, 21.436], [6.421, 4.467, 21.147], [7.892, 7.966, 22.539], [9.584, 8.523, 16.912], [6.398, 2.766, 17.491], [3.898, 0.967, 20.959], [7.935, 9.47, 14.911], [6.745, 6.218, 22.962], [3.938, 9.719, 22.916], [8.74, 8.17, 18.811], [3.897, 7.971, 20.96], [3.476, 7.715, 18.795], [7.895, 0.967, 22.536], [1.174, 0.966, 21.155], [0.061, 9.714, 21.44], [9.941, 6.348, 19.138], [9.053, 4.439, 18.85], [1.228, 2.55, 15.564], [5.308, 2.717, 21.438], [7.741, 9.813, 19.262], [10.321, 2.607, 19.345], [7.829, 2.71, 18.929], [1.172, 4.468, 21.159], [1.498, 6.214, 22.977], [3.941, 6.217, 22.913], [10.29, 9.655, 19.191], [6.746, 9.718, 22.964], [3.416, 9.848, 12.46], [4.527, 7.383, 17.075], [9.143, 4.473, 20.954], [3.894, 4.471, 20.957], [9.187, 6.216, 22.918], [7.571, 3.177, 15.908], [1.174, 7.961, 21.158], [6.067, 9.792, 17.271], [5.307, 9.718, 21.441], [6.167, 6.154, 16.781], [5.097, 2.691, 19.359], [6.423, 7.968, 21.148], [5.652, 3.374, 12.982], [7.2, 7.212, 11.986], [9.945, 3.999, 14.191], [0.979, 6.104, 17.515], [7.804, 6.81, 15.61], [2.276, 0.91, 17.307], [9.118, 1.996, 15.109], [4.899, 1.356, 17.171], [5.036, 9.806, 19.023], [7.083, 9.842, 13.075], [1.923, 7.88, 17.328], [8.931, 5.632, 14.515], [10.155, 1.023, 17.223], [3.362, 8.196, 15.704], [1.021, 8.393, 14.151], [3.223, 0.989, 15.003], [7.938, 5.607, 12.858]]}, "structure_after_r2SCAN": {"cell_angstrom": [10.5, 10.5, 28.0], "elements": "O O O O O Si Si O O O O O O O Si O O Si O O O Si Si Si Si O O Si O O O Si O Si O O O O O O O Si O O O Si O Si O O Si Si O O Si O Si O O Si Si O O O Si O Si O O Si O Si O O O O Hf Hf O Hf Hf O O O O O O O O Hf O O Hf Hf O Hf O Hf Hf O O O Hf O Hf Hf O Hf O Hf O O O O Hf O Hf Hf O Hf O Hf O Hf O O O O O O O O O O O O O O O Hf Hf Hf O O O Mg O Mg O O Pr O O Mg O Mg O Mg Mg Pr O", "tags": "00010000110000011110000101110100111110010010011010111110110100111001111021121221221111122221212221111121122211212212122211121112221211222121211211111111111111111", "positions_angstrom": [[8.595, 2.858, 5.023], [7.49, 2.323, 7.333], [4.572, 2.184, 7.617], [3.175, 3.686, 13.983], [8.938, 7.068, 8.274], [7.246, 3.088, 5.924], [4.482, 1.883, 6.028], [7.182, 4.684, 6.206], [7.549, 3.207, 11.213], [3.077, 1.334, 9.272], [0.291, 10.341, 7.687], [3.583, 8.041, 5.571], [9.866, 8.601, 5.981], [5.073, 6.066, 6.135], [10.054, 2.414, 5.625], [9.898, 4.514, 11.232], [3.252, 7.388, 11.03], [4.082, 2.636, 9.148], [3.477, 4.206, 9.378], [5.875, 2.416, 5.344], [7.478, 7.368, 6.173], [3.532, 6.531, 6.175], [8.811, 2.454, 8.255], [4.152, 8.732, 11.382], [6.568, 6.095, 6.71], [8.588, 4.177, 8.693], [1.824, 9.93, 10.183], [4.581, 4.403, 13.573], [2.935, 6.519, 7.696], [2.67, 7.214, 13.597], [10.207, 0.818, 5.287], [3.209, 9.513, 6.159], [5.295, 5.362, 14.637], [8.481, 7.969, 15.085], [0.439, 9.306, 12.291], [1.634, 1.187, 12.495], [9.041, 1.198, 9.214], [2.65, 5.409, 5.361], [6.499, 6.269, 8.331], [5.222, 2.423, 10.327], [4.184, 0.282, 5.783], [2.167, 3.931, 5.902], [1.106, 5.706, 9.508], [8.343, 9.506, 7.8], [10.048, 2.59, 7.235], [8.032, 5.75, 8.859], [6.666, 1.027, 12.367], [9.527, 10.202, 8.697], [7.809, 5.835, 10.462], [0.786, 3.398, 5.199], [3.015, 6.384, 12.288], [1.724, 10.273, 11.794], [9.8, 9.33, 9.977], [4.384, 9.568, 10.004], [0.451, 5.7, 10.978], [2.064, 4.099, 7.537], [3.104, 10.198, 9.195], [4.275, 5.408, 12.304], [1.741, 9.798, 5.563], [8.281, 4.595, 11.545], [8.673, 8.107, 7.005], [3.147, 9.31, 7.761], [1.653, 5.406, 12.055], [5.52, 8.338, 12.122], [9.708, 8.612, 11.415], [3.262, 2.797, 5.498], [2.335, 5.307, 8.607], [10.261, 7.097, 11.231], [8.182, 8.659, 11.879], [6.181, 2.406, 11.687], [9.542, 7.546, 13.98], [0.245, 10.005, 6.097], [3.677, 2.568, 22.371], [2.248, 5.685, 18.161], [2.361, 2.787, 18.202], [1.236, 2.567, 22.432], [8.581, 0.772, 18.314], [2.385, 4.317, 22.006], [8.885, 7.816, 20.417], [0.842, 9.509, 17.028], [-0.204, 6.066, 20.907], [8.926, 9.572, 22.368], [4.734, 6.13, 18.803], [0.83, 5.565, 14.935], [1.6, 9.48, 15.001], [2.312, 9.454, 18.472], [5.027, 4.311, 16.923], [8.925, 2.571, 22.37], [6.484, 2.569, 22.425], [2.384, 0.816, 22.005], [6.165, 0.819, 20.607], [7.173, 0.804, 16.59], [7.631, 4.318, 21.999], [3.676, 4.336, 18.399], [1.235, 9.565, 22.43], [-0.202, 2.568, 20.902], [8.888, 0.825, 20.414], [0.721, 2.436, 17.124], [3.454, 0.819, 18.282], [7.445, 5.713, 17.857], [10.116, 4.172, 16.852], [6.703, 7.965, 17.117], [2.384, 7.815, 22.008], [4.64, 9.663, 15.063], [1.057, 4.006, 13.917], [5.046, 6.069, 20.897], [6.161, 4.319, 20.608], [7.632, 7.818, 22.0], [9.348, 8.252, 16.502], [6.111, 2.586, 17.011], [3.637, 0.819, 20.42], [7.592, 9.302, 14.698], [6.485, 6.069, 22.423], [3.678, 9.571, 22.377], [8.401, 7.877, 18.31], [3.636, 7.823, 20.42], [3.164, 7.539, 18.255], [7.634, 0.819, 21.997], [0.913, 0.818, 20.616], [-0.2, 9.566, 20.901], [9.889, 6.17, 18.709], [8.799, 4.382, 18.346], [1.109, 2.489, 15.148], [5.047, 2.568, 20.898], [7.508, 9.675, 18.626], [10.068, 2.45, 18.821], [7.573, 2.658, 18.394], [0.911, 4.319, 20.62], [1.237, 6.066, 22.438], [3.68, 6.069, 22.374], [10.022, 9.52, 18.694], [6.485, 9.569, 22.425], [3.189, 9.669, 12.355], [4.268, 7.394, 16.566], [8.882, 4.325, 20.415], [3.633, 4.323, 20.418], [8.926, 6.068, 22.379], [7.39, 3.347, 15.622], [0.913, 7.813, 20.619], [5.877, 9.732, 16.679], [5.046, 9.57, 20.902], [5.907, 6.152, 16.462], [4.847, 2.508, 18.82], [6.162, 7.82, 20.608], [5.487, 3.214, 12.917], [7.029, 7.024, 11.995], [9.555, 3.506, 13.754], [0.686, 5.925, 16.94], [7.595, 6.587, 15.272], [1.961, 0.744, 16.862], [8.581, 1.643, 14.722], [4.582, 1.27, 16.599], [4.821, 9.763, 18.453], [6.769, 9.686, 12.905], [1.603, 7.679, 16.828], [8.442, 4.926, 14.584], [9.86, 0.87, 16.659], [3.298, 8.227, 15.115], [0.856, 7.964, 13.978], [2.939, 0.932, 14.589], [7.725, 5.37, 12.814]]}, "notes_on_the_results": {"known_limit": "Where our DFT code holds a lanthanide's 4f shell in the core, it uses pslibrary's PAW files with an added f projector. That projector was set by agreement with VASP, so a repeat in VASP isn't wholly independent. "}, "run_times": ["melt and quench of 2 cells with the learned potential PET-MAD, 64 runs (161 atoms): 2,188 to 4,863 s each on 4 vCPUs (AMD EPYC, Intel Xeon).", "r²SCAN relaxation in our DFT code, 128 runs (161 atoms): 121 to 919 s each on 16 vCPUs (AMD EPYC, Intel Xeon).", "HSE06 single point in our DFT code, 4 runs (161 atoms): 596 to 662 s each on 16 vCPUs (AMD EPYC)."]}